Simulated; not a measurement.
{"formula": "Y2SnTe4", "space_group": "C2/m", "property": "Seebeck coefficient against doping and temperature", "of": {"carriers": "holes"}, "method": {"name": "Boltzmann equation at a constant relaxation time, on r²SCAN's bands with spin–orbit coupling and without rVV10", "program": "The DFT code and BoltzTraP2 26.3.1", "known_error": "In our tests on 18 doped crystals with gaps under 1 eV in r²SCAN, it missed 76 measured coefficients by 24 μV/K in the median, and nine in ten by under 100."}, "notes": ["BoltzTraP2 interpolated the bands from 582 k-points that symmetry leaves distinct, and misses further points near the edges by about 1 meV.", "Each mass is that of one parabolic band with as many holes and the same conductivity or Seebeck coefficient. Those are of the holes alone, and count the undoped crystal's own among them.", "The values without an axis are for grains of all orientations side by side. In so low a symmetry the axes are the conductivity's principal ones, which are found anew at each doping and temperature.", "While one sign of carrier conducts, the coefficient depends on how the relaxation time changes with energy, and not on its length. The second set of values has scattering in proportion to the density of states, which in doped crystals missed measurements by more, nearly always falling short, and sometimes had the wrong sign.", "Doping only moves the Fermi level in the static crystal's bands, which is crude at 10²¹ per cm³. Phonon drag and polarons are left out, and whether the crystal can be so doped or so heated isn't calculated.", "The remaining notes are on the crystal's structure and ground state.", "Without spin–orbit coupling, a narrow gap in r²SCAN+rVV10 of a compound of Sb, Te, Hg or Tl can be too wide as well as too narrow."], "caution": "Some of these results are doubtful; see the notes after them.", "values": {"net_doping_per_cm3": [1e+18, 1e+19, 1e+20, 1e+21], "seebeck_coefficient_microvolt_per_K": {"300 K": [445, 252, 97, 27], "600 K": [415, 349, 172, 56], "900 K": [-75, 279, 222, 81]}, "seebeck_coefficient_with_scattering_by_density_of_states_microvolt_per_K": {"300 K": [393, 203, 56, -3], "600 K": [410, 287, 113, 3], "900 K": [57, 267, 155, 16]}, "seebeck_coefficient_by_axis_microvolt_per_K": {"best conducting": {"300 K": [431, 238, 116, 27], "600 K": [420, 329, 192, 58], "900 K": [-161, 316, 240, 86]}, "second": {"300 K": [436, 244, 83, 31], "600 K": [449, 378, 158, 61], "900 K": [-22, 249, 217, 85]}, "third": {"300 K": [480, 285, 92, 21], "600 K": [375, 338, 161, 44], "900 K": [-26, 265, 204, 68]}}, "conductivity_over_relaxation_time_1e18_per_ohm_m_s": {"300 K": [0.045, 0.45, 4.3, 35], "600 K": [0.05, 0.43, 4.1, 34], "900 K": [0.33, 0.5, 3.9, 32]}, "conductivity_over_relaxation_time_by_axis_1e18_per_ohm_m_s": {"best conducting": {"300 K": [0.054, 0.53, 4.5, 48], "600 K": [0.051, 0.44, 4.7, 46], "900 K": [0.36, 0.56, 4.7, 43]}, "second": {"300 K": [0.046, 0.45, 4.3, 33], "600 K": [0.05, 0.43, 3.9, 31], "900 K": [0.34, 0.48, 3.7, 29]}, "third": {"300 K": [0.034, 0.36, 4.0, 26], "600 K": [0.049, 0.41, 3.8, 24], "900 K": [0.28, 0.46, 3.4, 22]}}, "undoped_seebeck_coefficient_microvolt_per_K": {"300 K": -340, "600 K": -195, "900 K": -142}, "undoped_seebeck_coefficient_with_scattering_by_density_of_states_microvolt_per_K": {"300 K": -157, "600 K": -3, "900 K": 1}, "undoped_seebeck_coefficient_by_axis_microvolt_per_K": {"best conducting": {"300 K": -482, "600 K": -288, "900 K": -221}, "second": {"300 K": -69, "600 K": -166, "900 K": -92}, "third": {"300 K": -404, "600 K": -99, "900 K": -93}}, "undoped_conductivity_over_relaxation_time_1e18_per_ohm_m_s": {"300 K": 4.6e-05, "600 K": 0.03, "900 K": 0.33}, "undoped_conductivity_over_relaxation_time_by_axis_1e18_per_ohm_m_s": {"best conducting": {"300 K": 6e-05, "600 K": 0.035, "900 K": 0.38}, "second": {"300 K": 4e-05, "600 K": 0.029, "900 K": 0.34}, "third": {"300 K": 3.8e-05, "600 K": 0.026, "900 K": 0.28}}, "undoped_carriers_of_each_sign_per_cm3": {"300 K": 360000000000000.0, "600 K": 2.6e+17, "900 K": 3.2e+18}, "fermi_level_below_the_valence_band_top_eV": {"300 K": [-0.07, 0.0, 0.1, 0.4], "600 K": [-0.19, -0.07, 0.08, 0.39], "900 K": [-0.24, -0.16, 0.04, 0.36]}, "conductivity_mass_in_electron_masses": {"300 K": [0.63, 0.63, 0.66, 0.8], "600 K": [0.66, 0.66, 0.68, 0.83], "900 K": [0.7, 0.7, 0.72, 0.89]}, "seebeck_mass_in_electron_masses": {"300 K": [0.69, 0.69, 0.75, 0.9], "600 K": [0.75, 0.76, 0.8, 0.94], "900 K": [0.81, 0.82, 0.84, 0.94]}, "highest_power_factor_over_relaxation_time_1e10_W_per_m_K2_s": {"300 K": 4.0, "600 K": 14, "900 K": 25}, "doping_at_that_power_factor_per_cm3": {"300 K": 2e+20, "600 K": 3e+20, "900 K": 4e+20}, "seebeck_coefficient_at_that_power_factor_microvolt_per_K": {"300 K": 69, "600 K": 110, "900 K": 132}, "with_a_coefficient_of_at_least_100_microvolt_per_K": {"highest_power_factor_over_relaxation_time_1e10_W_per_m_K2_s": {"300 K": 4.0}, "doping_at_that_power_factor_per_cm3": {"300 K": 9e+19}, "seebeck_coefficient_at_that_power_factor_microvolt_per_K": {"300 K": 101}}, "gap_of_these_bands_eV": 0.55}, "structure": {"cell": {"a": 16.38, "b": 4.383, "c": 7.599, "beta": 115.83}, "sites": [["Y", "4i", 0.2619, 0, 0.2768], ["Sn", "2a", 0, 0, 0], ["Te", "4i", 0.1236, 0, 0.4558], ["Te", "4i", 0.3628, 0, 0.0177]], "relaxed_in": "r²SCAN+rVV10", "starting_structure": "a calculated one from the Alexandria database"}, "ground_state": {"method": "r²SCAN+rVV10", "program": "dft", "energy_above_hull_meV_per_atom": 55, "magnetic_order": "none"}, "notes_on_the_results": {"notes": ["The undoped crystal's own electrons and holes change the coefficient by 10 μV/K or more up to 10¹⁸ per cm³ at 600 K and up to 10¹⁹ at 900 K, and the second set's often at heavier doping and lower temperature too. Those values, of which some even have their sign reversed, hang on the gap, and on giving electrons and holes the same relaxation time. r²SCAN usually makes a gap too narrow. HSE06 gives these bands a gap of 0.77 eV.", "The bands have a gap of 0.55 eV, against a gap of 0.64 eV without spin–orbit coupling.", "Within 0.3 eV of their top, the valence bands have maxima at the zone-boundary point k = (1, 0, 0) (one valley). Here k is in the reciprocal axes of the conventional cell. Valleys with a barrier of under 15 meV between them count as one.", "The undoped values hang on the gap, and the coefficient above all on the assumption that electrons and holes have the same relaxation time. At 900 K the two sets disagree even in its sign, so the bands alone don't settle it. At 300 K they hold only for a perfect crystal, since a real one's defects can outnumber so few carriers. At 300 K the coefficient can be tens of μV/K off, since the sums count no state over 18 kT from the Fermi level.", "The highest power factor is sought among the dopings of 10¹⁷ to 10²¹ per cm³ that give the coefficient the carriers' own sign, and leave the Fermi level within 0.5 eV of the gap. At 300 K its coefficient is under 100 μV/K in size, so the carriers' own conduction of heat would leave a poor thermoelectric."]}, "run_times": {"this_property": ["r²SCAN single point, 2 runs (7 atoms): 14 s (48 k-points) and 14 s (160 k-points) on 4 vCPUs (AMD EPYC).", "r²SCAN single point with band energies (7 atoms, 96 k-points, bands at 157 k-points): 9 s on 16 vCPUs (AMD EPYC).", "r²SCAN single point with band energies, 3 runs (7 atoms, 96 k-points): from 12 s (bands at 11 k-points) to 20 s (bands at 48 k-points) on 4 vCPUs (AMD EPYC), summing to 47 s.", "r²SCAN+SOC single point with band energies, 4 runs (7 atoms, 80 k-points): from 15 s (bands at 67 k-points) to 70 s (bands at 241 k-points) on 16 vCPUs (Intel Xeon), summing to 2.8 min.", "BoltzTraP2, band interpolation and Boltzmann transport (7 atoms, 6 bands, 582 irreducible k-points): 21 s on 4 vCPUs (AMD EPYC).", "BoltzTraP2, band interpolation and search for valleys (7 atoms, 6 bands, 582 irreducible k-points): 17 s on 4 vCPUs (AMD EPYC).", "Together these used 55 vCPU-minutes."]}}